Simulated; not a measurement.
{"material": "amorphous Si₀.₆Al₀.₄O₁.₈ on Ge", "family": "amorphous insulators on silicon, germanium and other cubic channels", "design": {"channel": "Ge", "host": "Si", "guest": "Al", "share": 0.4, "nitrogen": 0}, "what": "one cell of amorphous Si₀.₆Al₀.₄O₁.₈", "formula": "Al16O72Si24", "method": "Quenched from the melt with the learned potential PET-MAD, which also gave the vibrations, and relaxed with its cell in r²SCAN (our DFT code). The gap with vibrations is from one snapshot, so its difference from the gap at rest is noisy. A gap is at Γ. It passes over one filled level for every 20 anions, and up to as many empty ones that are spread over fewer than ten atoms. The optical permittivity is from r²SCAN in VASP.", "check_against_measurements": {"summary": "This method failed its check, against internal photoemission from one group on 12 channels and photoemission from seven groups on silicon. Between channels, a change in the insulator's conduction edge over the channel's valence edge was 0.68 eV off (root mean square), where 0.5 was allowed and predicting no change gives 0.70. A change of insulator was 0.69 eV off for electrons, against 0.64, and 0.87 for holes, against 0.92. Without silica, both were about twice as far off as predicting no change. Against internal photoemission, the conduction edges of insulators other than silica lay 0.5 eV too low on silicon, on average, and 0.5 eV too high on germanium. Barriers for holes were 0.7 eV too high on average, and Al₂O₃'s and HfO₂'s on silicon 0.9 to 2.3 eV too high. Nine of the alloy channels weren't compared, SiGe among them. The channel's gap, which the barrier for electrons subtracts, is unchecked, as are the density, the permittivity and the bonds.", "properties": {}}, "caveats": ["By our own rule, a cell is partly crystallised if its cations' strongest Bragg peak is over half a perfect crystal's. Glassy ones have 0.15 to 0.4 of it, and some lie between.", "The hybrid's gaps of these glasses can miss those of real films by about 2 eV either way. Silica's is 9.9 eV against a measured 8.9 (Afanas'ev and Stesmans, 2000)."], "quench_ps": 13.8, "partly_crystallised": false, "density_g_cm3": 2.245, "optical_permittivity_zz": 2.175, "gap_ev": {"r2scan": 4.944, "hse06": 6.05, "dielectric_dependent_pbe0": 8.983, "dielectric_dependent_pbe0_with_vibrations": 8.829}, "cations": {"Al": {"anions_around": 4.062, "median_bond_angstrom": 1.77}, "Si": {"anions_around": 4.0, "median_bond_angstrom": 1.612}}, "largest_force_left_ev_angstrom": 0.054, "structure_from_learned_potential": {"lattice_angstrom": [[11.839, 0.0, 0.0], [0.0, 11.839, 0.0], [0.0, 0.0, 11.839]], "sites_fractional": [["Al", 0.7343, 0.5473, 0.5868], ["O", 0.7042, 0.836, 0.7999], ["Si", 0.8535, 0.3132, 0.8222], ["O", 0.2377, 0.3499, 0.1896], ["Si", 0.5443, 0.5208, 0.1281], ["Al", 0.0539, 0.3287, 0.4588], ["Al", 0.1131, 0.1929, 0.9801], ["O", 0.8677, 0.2689, 0.9479], ["O", 0.691, 0.2224, 0.6037], ["O", 0.2312, 0.5342, 0.0648], ["O", 0.7172, 0.3391, 0.7966], ["Si", 0.3516, 0.0115, 0.3262], ["Si", 0.8018, 0.1383, 0.6511], ["O", 0.6785, 0.5928, 0.84], ["O", 0.3306, 0.7233, 0.9095], ["O", 0.3164, 0.975, 0.2034], ["O", 0.2608, 0.0062, 0.4245], ["Si", 0.1509, 0.4255, 0.0993], ["O", 0.4704, 0.9571, 0.3673], ["Al", 0.9799, 0.595, 0.2214], ["O", 0.0801, 0.9489, 0.2064], ["O", 0.3949, 0.3711, 0.3681], ["Al", 0.8772, 0.5215, 0.4068], ["Si", 0.3031, 0.6089, 0.154], ["O", 0.9054, 0.901, 0.7041], ["O", 0.8364, 0.999, 0.8917], ["O", 0.4449, 0.2721, 0.9095], ["O", 0.1602, 0.0799, 0.6444], ["O", 0.201, 0.8828, 0.0209], ["O", 0.8653, 0.124, 0.5338], ["Si", 0.9853, 0.8561, 0.177], ["Si", 0.3843, 0.2466, 0.4183], ["O", 0.7356, 0.0362, 0.706], ["O", 0.0179, 0.0862, 0.0127], ["O", 0.8786, 0.8826, 0.2587], ["Si", 0.154, 0.6678, 0.6321], ["Al", 0.1452, 0.5724, 0.4007], ["O", 0.7726, 0.4861, 0.0213], ["Si", 0.9094, 0.0077, 0.0048], ["O", 0.0804, 0.7763, 0.6062], ["O", 0.643, 0.2328, 0.0214], ["O", 0.8101, 0.3035, 0.1811], ["Si", 0.2063, 0.1296, 0.7608], ["Al", 0.1927, 0.1048, 0.5067], ["O", 0.629, 0.4629, 0.2134], ["O", 0.5163, 0.2824, 0.7092], ["Al", 0.8296, 0.2608, 0.3232], ["Si", 0.3855, 0.9752, 0.8461], ["Si", 0.6661, 0.5446, 0.9628], ["Si", 0.4362, 0.2073, 0.7905], ["O", 0.1541, 0.4201, 0.3956], ["Al", 0.1923, 0.9891, 0.1218], ["O", 0.6423, 0.4408, 0.6114], ["O", 0.934, 0.8829, 0.0497], ["Si", 0.7349, 0.7413, 0.4943], ["Si", 0.63, 0.1781, 0.4764], ["Al", 0.7832, 0.2188, 0.0566], ["O", 0.2201, 0.1393, 0.084], ["Si", 0.605, 0.9471, 0.3872], ["O", 0.6901, 0.6867, 0.6212], ["O", 0.67, 0.9853, 0.2756], ["O", 0.8858, 0.1151, 0.3235], ["O", 0.8544, 0.7954, 0.5042], ["O", 0.6397, 0.8213, 0.4365], ["O", 0.3315, 0.7366, 0.1239], ["O", 0.208, 0.6196, 0.5167], ["O", 0.4995, 0.2107, 0.4807], ["O", 0.9147, 0.3635, 0.395], ["O", 0.2472, 0.5778, 0.2822], ["O", 0.1162, 0.3368, 0.0082], ["O", 0.0081, 0.9667, 0.4776], ["O", 0.274, 0.2282, 0.4915], ["O", 0.3139, 0.2145, 0.7352], ["O", 0.6402, 0.0429, 0.4823], ["Si", 0.9857, 0.4663, 0.6651], ["O", 0.4899, 0.6883, 0.7529], ["O", 0.0202, 0.7247, 0.1773], ["Si", 0.3169, 0.8169, 0.0082], ["Si", 0.7971, 0.932, 0.7773], ["O", 0.1162, 0.1941, 0.8352], ["O", 0.4097, 0.9164, 0.9698], ["O", 0.2634, 0.6887, 0.7099], ["O", 0.5526, 0.4395, 0.0054], ["O", 0.8188, 0.0745, 0.0994], ["O", 0.5999, 0.6256, 0.0558], ["O", 0.0635, 0.1762, 0.4411], ["O", 0.6985, 0.2447, 0.3835], ["O", 0.7487, 0.6064, 0.4447], ["O", 0.4209, 0.5396, 0.1762], ["O", 0.0697, 0.57, 0.6881], ["Al", 0.3192, 0.2195, 0.1626], ["Si", 0.368, 0.7412, 0.7775], ["O", 0.004, 0.5959, 0.3744], ["O", 0.2616, 0.0334, 0.8442], ["O", 0.8786, 0.2125, 0.7318], ["O", 0.4468, 0.2762, 0.1225], ["Al", 0.8078, 0.006, 0.2374], ["O", 0.8463, 0.5355, 0.2539], ["Al", 0.6325, 0.7146, 0.7627], ["Al", 0.7685, 0.4493, 0.1652], ["Si", 0.6382, 0.3306, 0.6866], ["Al", 0.2766, 0.4274, 0.3111], ["O", 0.9246, 0.4232, 0.7813], ["O", 0.3666, 0.1593, 0.3028], ["O", 0.3848, 0.8764, 0.7522], ["O", 0.8791, 0.5094, 0.577], ["Al", 0.9668, 0.8597, 0.5772], ["O", 0.4743, 0.0763, 0.8118], ["O", 0.0432, 0.3653, 0.5976], ["Si", 0.9577, 0.0836, 0.4421], ["Si", 0.5253, 0.2954, 0.0154], ["O", 0.0483, 0.478, 0.1683]]}, "structure_after_r2scan": {"lattice_angstrom": [[11.91, -0.314, -0.126], [-0.314, 11.644, 0.292], [-0.126, 0.292, 12.056]], "sites_fractional": [["Al", 0.7451, 0.5496, 0.5809], ["O", 0.7132, 0.8223, 0.7999], ["Si", 0.8484, 0.3105, 0.8188], ["O", 0.2308, 0.344, 0.1982], ["Si", 0.5457, 0.5225, 0.1263], ["Al", 0.0536, 0.3321, 0.4634], ["Al", 0.1139, 0.19, 0.9806], ["O", 0.856, 0.2712, 0.946], ["O", 0.6903, 0.2168, 0.6017], ["O", 0.2304, 0.5339, 0.0696], ["O", 0.7159, 0.3352, 0.7858], ["Si", 0.3463, 0.006, 0.3352], ["Si", 0.8021, 0.1364, 0.6487], ["O", 0.6752, 0.5823, 0.8396], ["O", 0.3262, 0.7276, 0.9051], ["O", 0.3108, 0.9666, 0.2159], ["O", 0.2566, 0.9979, 0.4315], ["Si", 0.1474, 0.4209, 0.1043], ["O", 0.4666, 0.9553, 0.374], ["Al", 0.9815, 0.5849, 0.2197], ["O", 0.076, 0.9421, 0.2002], ["O", 0.3955, 0.3705, 0.3654], ["Al", 0.8823, 0.5236, 0.4073], ["Si", 0.3097, 0.6078, 0.1533], ["O", 0.917, 0.9069, 0.7201], ["O", 0.8244, 0.0012, 0.8923], ["O", 0.4518, 0.2803, 0.8997], ["O", 0.1545, 0.082, 0.6469], ["O", 0.2055, 0.8794, 0.0235], ["O", 0.8696, 0.1312, 0.5361], ["Si", 0.9727, 0.8527, 0.1754], ["Si", 0.3858, 0.2419, 0.4176], ["O", 0.7391, 0.023, 0.6968], ["O", 0.0048, 0.0927, 0.0109], ["O", 0.8734, 0.879, 0.2599], ["Si", 0.1584, 0.677, 0.6276], ["Al", 0.1556, 0.5797, 0.3978], ["O", 0.7712, 0.4891, 0.0276], ["Si", 0.8949, 0.0117, 0.0062], ["O", 0.0825, 0.7847, 0.6169], ["O", 0.6353, 0.2363, 0.0302], ["O", 0.8076, 0.3016, 0.1825], ["Si", 0.206, 0.1289, 0.7605], ["Al", 0.1859, 0.0941, 0.5083], ["O", 0.6262, 0.4596, 0.2124], ["O", 0.514, 0.2893, 0.6955], ["Al", 0.8316, 0.2612, 0.3241], ["Si", 0.3899, 0.9789, 0.8398], ["Si", 0.6661, 0.5453, 0.9658], ["Si", 0.436, 0.2172, 0.7845], ["O", 0.1612, 0.4251, 0.4058], ["Al", 0.1949, 0.978, 0.1254], ["O", 0.6526, 0.436, 0.5923], ["O", 0.9156, 0.8835, 0.0527], ["Si", 0.738, 0.7493, 0.497], ["Si", 0.631, 0.1778, 0.4745], ["Al", 0.7763, 0.2219, 0.0588], ["O", 0.2173, 0.1329, 0.0855], ["Si", 0.6013, 0.9473, 0.3888], ["O", 0.6922, 0.681, 0.6194], ["O", 0.6667, 0.9872, 0.2783], ["O", 0.8824, 0.1132, 0.3288], ["O", 0.8512, 0.8183, 0.5199], ["O", 0.6379, 0.82, 0.4382], ["O", 0.3421, 0.7378, 0.1175], ["O", 0.2052, 0.6461, 0.5086], ["O", 0.5025, 0.2074, 0.4766], ["O", 0.9182, 0.3635, 0.3975], ["O", 0.2556, 0.5778, 0.2806], ["O", 0.1149, 0.334, 0.0125], ["O", 0.0161, 0.9777, 0.4898], ["O", 0.2794, 0.2168, 0.4919], ["O", 0.3121, 0.2218, 0.7338], ["O", 0.6416, 0.0412, 0.481], ["Si", 0.9895, 0.4634, 0.6608], ["O", 0.4898, 0.6884, 0.7582], ["O", 0.0057, 0.7213, 0.1713], ["Si", 0.3187, 0.8182, 0.0026], ["Si", 0.8021, 0.9282, 0.7805], ["O", 0.1242, 0.1882, 0.8393], ["O", 0.4131, 0.9213, 0.9646], ["O", 0.2699, 0.6916, 0.7041], ["O", 0.5504, 0.443, 0.0073], ["O", 0.8108, 0.0741, 0.1002], ["O", 0.6069, 0.6297, 0.0524], ["O", 0.0656, 0.1832, 0.4393], ["O", 0.7018, 0.2496, 0.3838], ["O", 0.7633, 0.6203, 0.4445], ["O", 0.4245, 0.539, 0.172], ["O", 0.0783, 0.5681, 0.6801], ["Al", 0.3117, 0.2176, 0.1669], ["Si", 0.372, 0.7436, 0.7773], ["O", 0.0137, 0.5923, 0.3679], ["O", 0.265, 0.0263, 0.835], ["O", 0.8735, 0.2093, 0.7355], ["O", 0.4342, 0.2755, 0.1127], ["Al", 0.8043, 0.0032, 0.2395], ["O", 0.8455, 0.5297, 0.2584], ["Al", 0.634, 0.7044, 0.7583], ["Al", 0.7634, 0.4472, 0.1686], ["Si", 0.6404, 0.3273, 0.675], ["Al", 0.274, 0.4232, 0.3157], ["O", 0.9255, 0.4224, 0.7754], ["O", 0.3635, 0.1564, 0.3051], ["O", 0.3959, 0.8816, 0.75], ["O", 0.8862, 0.5092, 0.5708], ["Al", 0.9712, 0.8691, 0.5947], ["O", 0.4771, 0.0869, 0.8066], ["O", 0.0412, 0.3613, 0.5994], ["Si", 0.9567, 0.0895, 0.4471], ["Si", 0.5198, 0.2966, 0.0138], ["O", 0.0469, 0.4698, 0.1701]]}, "run_times": ["r²SCAN and HSE06 on the channel's crystal in our DFT code (8 atoms): 44 s on 16 vCPUs (Intel Xeon).", "melt, quench and vibrations of the glass with PET-MAD, 6 runs (112 atoms): 2,626 to 3,510 s each on 4 vCPUs (AMD EPYC).", "r²SCAN relaxation of the glass in our DFT code, 6 runs (112 atoms): 91 to 248 s each on 16 vCPUs (AMD EPYC, Intel Xeon).", "levels of the glass in our DFT code, once with HSE06 and twice with dielectric-dependent PBE0, 6 runs (112 atoms): 170 to 353 s each on 16 vCPUs (AMD EPYC, Intel Xeon).", "melt and quench of the insulator on the channel with PET-MAD, 10 runs (244 atoms): 674 to 1,602 s each on 16 vCPUs (AMD EPYC, Intel Xeon).", "r²SCAN relaxation of the stack in our DFT code, 10 runs (244 atoms): 196 to 440 s each on 16 vCPUs (AMD EPYC, Intel Xeon)."]}